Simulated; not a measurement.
{"formula": "C22H20N6O10Zn", "space_group": "P-1", "property": "refractive index and optical absorption", "method": {"name": "r²SCAN+rVV10 by independent particles, moved to HSE06's gap, without excitons, local fields, phonons or spin–orbit coupling", "program": "dft", "known_error": "In our tests on three crystals of molecules or rare-gas atoms the refractive index was 6 to 9% too high, partly because their relaxed cells are denser than the measured ones."}, "notes": ["Local fields, which are strong in a molecule or a molecular ion, would lower the index most along its bonds, and can halve the birefringence, though they hardly changed a carbonate's.", "The onsets rest on HSE06's gap, which is too narrow in such crystals, and leave out excitons, which lower a real edge and so take back much of that error, or reverse it. In our two tests, that gap lay 0.3 and 0.4 eV above the measured edge of absorption.", "Coordinates of k are in the reciprocal axes of the conventional cell.", "The remaining notes are on the crystal's structure and ground state.", "In a crystal of molecules, the gap in r²SCAN+rVV10 was typically 35 to 45% narrower than by G₀W₀ in our tests."], "values": {"refractive_index_at_long_wavelengths": 1.83, "electronic_permittivity": 3.33, "refractive_index_at_589_nm": 1.91, "refractive_index_at_589_nm_by_polarisation": {"at 49° from a": 1.5, "at 44° from b": 1.95, "at 47° from a": 2.21}, "birefringence_at_long_wavelengths": 0.581, "birefringence_at_589_nm": 0.719, "abbe_number": 11, "onset_of_direct_absorption_at_1_per_μm_eV": 3.31, "onset_above_band_gap_eV": 0.42, "onset_of_direct_absorption_at_10_per_μm_eV": 3.33, "direct_absorption_at_589_nm_per_μm": 0, "efficiency_of_an_ideal_solar_cell_0.5_μm_thick_by_direct_absorption_percent": 1.9}, "structure": {"cell": {"a": 4.942, "b": 6.467, "c": 18.606, "alpha": 93.73, "beta": 97.87, "gamma": 110.58}, "sites": [["Zn", "1a", 0, 0, 0], ["C", "2i", 0.0285, 0.6679, 0.6068], ["C", "2i", 0.0244, 0.6263, 0.9106], ["C", "2i", 0.0187, 0.9628, 0.6804], ["C", "2i", 0.1657, 0.99, 0.3731], ["C", "2i", 0.1539, 0.2959, 0.4503], ["C", "2i", 0.1875, 0.2974, 0.1329], ["C", "2i", 0.2547, 0.1201, 0.4413], ["C", "2i", 0.3462, 0.3652, 0.2034], ["C", "2i", 0.3689, 0.5396, 0.2613], ["C", "2i", 0.4349, 0.0854, 0.1534], ["C", "2i", 0.4389, 0.0778, 0.5019], ["O", "2i", 0.0822, 0.4668, 0.8827], ["O", "2i", 0.1382, 0.7297, 0.9737], ["O", "2i", 0.2137, 0.6655, 0.2449], ["O", "2i", 0.3365, 0.2102, 0.9478], ["O", "2i", 0.477, 0.4334, 0.6794], ["N", "2i", 0.1169, 0.7963, 0.6712], ["N", "2i", 0.2466, 0.1229, 0.1029], ["N", "2i", 0.4994, 0.2275, 0.2145], ["H", "2i", 0.111, 0.5336, 0.6024], ["H", "2i", 0.0923, 0.0637, 0.7333], ["H", "2i", 0.0914, 0.6159, 0.1934], ["H", "2i", 0.2349, 0.8524, 0.361], ["H", "2i", 0.2178, 0.4022, 0.502], ["H", "2i", 0.2796, 0.3318, 0.9303], ["H", "2i", 0.3509, 0.7691, 0.7369], ["H", "2i", 0.4733, 0.1815, 0.5533], ["H", "2i", 0.5329, 0.2681, 0.9779], ["H", "2i", 0.5286, 0.9596, 0.1455]], "relaxed_in": "r²SCAN+rVV10", "starting_structure": "a measured one from the Crystallography Open Database"}, "ground_state": {"method": "r²SCAN+rVV10", "program": "dft", "energy_above_hull_meV_per_atom": 176, "magnetic_order": "none"}, "notes_on_the_results": {"notes": ["Every transition is moved up by 0.68 eV, which makes the least direct gap 3.31 eV, as in HSE06. The band gap in HSE06 is 2.89 eV, and without phonons nothing is absorbed between the two.", "The transition across r²SCAN+rVV10's least direct gap, at the zone-boundary point k = (0.5, −0.5, 0), is allowed: its Kane energy 2|p|²/m is 2.10 eV, as a mean over polarisations.", "Some polarisation reaches 1 per μm at 3.31 eV, and at 4.07 eV all of them do, a spread of 0.76 eV. The first polarisation lies at 37° from a and the last at 40° from a, 75° apart.", "Up to 10 eV, the mean ε₂, smoothed by 0.1 eV, has 5 peaks, of which the lowest in energy and the most prominent are 3.6 at 3.6 eV, 3.1 at 4.8 eV, 3.8 at 6.1 eV and 1.6 at 8.7 eV.", "Sunlight (AM1.5G) offers 2.5 mA/cm² above the band gap of 2.89 eV, of which a film 500 nm thick on a mirror, with no reflection at its front, absorbs 0.8 by direct transitions. With only the radiative loss of a perfect absorber with that gap, a film's efficiency would be 1.9%. With so indirect a gap a real film also absorbs with a phonon's help, as silicon does, and could be far more efficient.", "The remaining notes are on the crystal's structure and ground state.", "Its volume ends 6% smaller than in the measured structure from which it began. The calculation leaves out thermal and zero-point expansion."]}, "run_times": {"this_property": ["HSE06 single point with band energies (59 atoms, 20 k-points, bands at 6 k-points): 45 s on 32 vCPUs (Intel Xeon).", "r²SCAN+rVV10 single point with independent-particle optics (59 atoms, 40 k-points, 20-point k-mesh for the optics, 242 bands, k·p interpolation between the k-points): 27 s on 16 vCPUs (AMD EPYC).", "r²SCAN+rVV10 single point with independent-particle optics (59 atoms, 40 k-points, 1 k-point for the optics, 81 empty bands): 39 s on 16 vCPUs (AMD EPYC).", "Together these used 42 vCPU-minutes."]}}